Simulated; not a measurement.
{"material": "amorphous B₄₁Al₄₀Si₁₉ oxide", "nominal_atomic_percent": {"Al": 15.41, "B": 15.8, "O": 61.46, "Si": 7.32}, "how_its_cells_were_made": "The learned potential PET-MAD-S 1.6 cooled 6 melts of about 100 atoms (starting temperature 3300 to 4000 K) at 91 to 110 K/ps, with its pressure corrected to DFT's, to 45% of their starting temperature, and then to 300 K in a few ps. VASP, in r²SCAN+rVV10 without spin, then relaxed each glass's atoms and volume at 0 K. Springs kept the hot anions from pairing. So fast a quench leaves more disorder than a real glass has, and the composition may really crystallise or unmix.", "cell": "Number 3 of 6. One cell's values scatter about the glass's.", "atoms_in_the_cell": {"Al": 16, "B": 16, "O": 62, "Si": 7}, "structure": {"method": "A learned potential's quench, last relaxed in r²SCAN+rVV10 by our DFT code.", "cubic_cell_side_angstrom": 10.556, "positions_angstrom": {"Al": [[10.0, 9.31, 2.66], [1.59, 9.96, 9.93], [7.94, 2.08, 6.34], [0.94, 0.95, 2.21], [2.58, 8.9, 2.43], [7.92, 9.63, 5.05], [9.26, 0.83, 0.47], [5.07, 6.32, 8.79], [2.86, 3.47, 6.15], [5.92, 7.77, 5.68], [2.6, 2.01, 8.43], [6.05, 4.13, 6.16], [0.56, 3.48, 3.33], [0.75, 2.8, 10.47], [9.78, 7.36, 5.1], [6.03, 1.06, 1.03]], "B": [[9.45, 7.2, 0.6], [3.19, 7.63, 6.03], [4.34, 5.59, 5.41], [4.14, 2.65, 10.47], [0.87, 1.98, 5.16], [6.51, 5.54, 2.65], [8.2, 2.96, 0.02], [1.47, 6.42, 3.34], [0.01, 1.8, 7.48], [4.34, 6.18, 1.56], [7.04, 8.29, 7.72], [8.51, 8.9, 9.64], [2.8, 4.53, 2.33], [3.51, 2.17, 2.14], [3.76, 8.24, 0.07], [8.35, 5.24, 1.16]], "O": [[6.04, 0.42, 2.61], [8.0, 3.94, 1.04], [9.27, 2.1, 7.44], [5.26, 0.18, 10.31], [2.12, 8.14, 6.64], [7.93, 0.71, 5.37], [4.86, 0.53, 4.97], [9.09, 10.0, 10.06], [2.69, 8.98, 0.56], [5.2, 5.93, 2.6], [1.14, 9.76, 2.81], [6.89, 4.63, 3.61], [7.77, 3.8, 5.75], [1.46, 3.27, 5.15], [3.39, 5.98, 8.92], [5.17, 10.53, 7.62], [4.07, 9.28, 3.13], [1.23, 4.43, 9.96], [3.18, 6.24, 5.61], [5.78, 4.73, 7.79], [9.58, 4.07, 3.8], [1.66, 5.0, 3.0], [8.83, 7.62, 10.0], [2.85, 2.48, 10.15], [4.28, 8.54, 9.37], [3.52, 1.89, 6.81], [8.46, 6.23, 4.99], [9.5, 5.81, 0.73], [4.63, 2.35, 1.21], [7.42, 8.53, 6.41], [0.94, 8.76, 8.88], [7.46, 9.02, 8.75], [7.61, 3.4, 9.31], [4.3, 8.33, 5.84], [6.38, 9.0, 4.32], [7.46, 6.08, 1.85], [5.89, 5.46, 10.09], [0.67, 1.32, 6.32], [0.52, 1.65, 3.91], [0.53, 6.7, 4.22], [5.63, 6.01, 5.45], [3.39, 5.21, 1.32], [3.22, 3.33, 2.84], [5.04, 2.96, 9.52], [10.1, 7.91, 6.71], [0.99, 6.18, 8.01], [0.83, 0.67, 0.32], [6.09, 2.28, 6.6], [4.4, 7.32, 0.81], [2.45, 3.86, 7.77], [0.8, 2.78, 1.73], [9.24, 8.84, 4.21], [7.56, 1.65, 0.51], [2.82, 1.08, 2.22], [9.94, 8.01, 1.54], [9.6, 0.38, 2.13], [4.32, 4.18, 5.45], [2.95, 0.22, 8.94], [0.84, 1.93, 8.57], [9.56, 2.48, 10.38], [2.37, 7.22, 2.76], [6.01, 7.38, 7.71]], "Si": [[0.86, 7.76, 7.62], [8.31, 4.73, 4.46], [6.19, 4.11, 9.27], [4.49, 10.17, 9.06], [1.99, 5.16, 8.77], [4.95, 1.1, 6.46], [5.28, 10.1, 3.71]]}}, "density": {"method": "The volume that VASP's r²SCAN+rVV10 gave after the learned potential's quench.", "known_error": "It was 4% from the measured density (root mean square) in 45 oxide glasses and dense films.", "g_per_cm3": 2.53}, "thermal_conductivity": {"method": "Calculated by the harmonic theory of Allen and Feldman, in r²SCAN+rVV10 without spin, by our plane-wave PAW DFT code. That relaxed the cell's atoms again at its volume, to 0.003 eV/Å, and found its force constants by perturbation theory, at 500 eV and Γ. They were interpolated to 4×4×4 wavevectors, with the long-ranged forces of the Born charges. A mode's diffusivity sums its couplings to the others by the heat flux, and we gave that sum's delta function a Gaussian's standard deviation of 1.7 meV, which is four spacings of the lower half of the modes. The modes have Bose–Einstein statistics, and the structure is frozen at every temperature. Anharmonicity, the long free paths of sound waves, any electrons' heat and a film's interfaces are left out.", "known_error": "It usually reads low, and it failed its check on films. For about 55 bulk oxide glasses at room temperature, it gave a median 0.8 of the measured value, and 0.65 to 1.1 for eight in ten. About a quarter of those were measured as diffusivities, which we multiplied by our own heat capacities. For 19 oxide and nitride films the median was 0.8 too, but that range was 0.5 to 1.6, and it predicted the changes between one laboratory's films no better than assuming none. In–Zn and In–Ga–Zn oxides read 0.45 to 0.75, and no oxide of Hf or Zr could be checked. Other temperatures are nearly unchecked, and the cold values can be much lower still, as Si₃N₄'s was at 100 K.", "at_300_k_w_per_m_k": 0.955, "along_x_y_and_z_at_300_k_w_per_m_k": [0.945, 1.01, 0.908], "by_temperature_w_per_m_k": {"100 K": 0.437, "150 K": 0.63, "200 K": 0.771, "250 K": 0.876, "300 K": 0.955, "400 K": 1.06, "500 K": 1.13, "600 K": 1.17}}, "dielectric_response": {"method": "Perturbation theory in r²SCAN+rVV10 by our DFT code, on a shifted 2×2×2 mesh, with the ions' part from the harmonic modes at Γ. One soft mode can dominate that part in a cell.", "known_error": "These weren't themselves checked against measurements. In 356 oxide cells both constants were a median 2% above those of a method in VASP, whose static constant erred by about 25% against measured oxides. That one was 1.6 to 1.8 times too high for five of nine films with much La or Zr, and only 0.4 to 0.6 of the four highest measured constants, those of Nb₂O₅, SrTa₂O₆, LaLuO₃ and a bismuth borate.", "electronic_dielectric_constant": 2.46, "static_dielectric_constant": 5.91, "mean_born_charges_e": {"Al": 2.81, "B": 2.24, "O": -1.67, "Si": 3.21}}, "run_times": ["r²SCAN+rVV10 relaxation, perturbation theory with a field and Allen–Feldman sums in our DFT code (101 atoms): 367 s on 16 vCPUs (AMD EPYC)."]}